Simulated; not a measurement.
{"formula": "Sc4RuTe", "space_group": "P2_1/m", "property": "Mössbauer parameters", "of": {"nucleus": "99Ru"}, "method": {"name": "r²SCAN", "program": "dft", "known_error": "In our tests its isomer shifts missed 11 measured ones by 0.06 mm/s on average, of a range of 1.9."}, "notes": ["The parameters are for atoms at rest. Velocities are for the γ ray of 89.4 keV. The coupling is eQVzz, for the excited level's tabulated quadrupole moment Q of +231 mb (Stone, IAEA, INDC(NDS)-0833, 2021).", "The isomer shift is against Ru metal, from the density at the nucleus by a straight line that is fitted to the measured shifts of 11 sites. Four of those are complex ions, which we calculated in salts of our own choice. We haven't compared this nucleus's calculated couplings with measured ones.", "Spin–orbit coupling is left out, which can move the gradients at and beside Te. In our tests it moved some heavy elements' by next to nothing, and Bi's in Bi₂Se₃ by over half."], "values": {"sites": {"Ru": {"isomer_shift_mm_per_s": 0.15, "quadrupole_coupling_mm_per_s": 0.83, "Vzz_1e21_V_per_m2": 10.7, "asymmetry": 0.35, "Vzz_axis": "at 24° to its shortest bond (to Sc)"}}}, "structure": {"cell": {"a": 5.688, "b": 5.935, "c": 8.306, "beta": 109.02}, "sites": [["Sc", "2e", 0.1527, 0.25, 0.0581], ["Sc", "2e", 0.722, 0.25, 0.685], ["Sc", "4f", 0.2621, 0.5018, 0.7567], ["Ru", "2e", 0.6167, 0.25, 0.9618], ["Te", "2e", 0.2206, 0.25, 0.4275]], "relaxed_in": "r²SCAN", "starting_structure": "a calculated one from the Alexandria database"}, "ground_state": {"method": "r²SCAN", "program": "dft", "energy_above_hull_meV_per_atom": 100, "magnetic_order": "none"}, "notes_on_the_results": {"notes": ["By Löwdin's projections, Ru's d orbitals hold 7.58 electrons, and dxy + dx²−y² − (dxz + dyz)/2 − dz² is −0.05, with z along the axis of Vzz. These counts move charge from anions to cations, so they compare only between sites with like neighbours, and to about 0.03 electron. A positive imbalance makes Vzz more positive, but uneven p orbitals, which aren't counted, often outweigh it."]}, "run_times": {"this_property": ["r²SCAN single point with electric field gradients, 2 runs (12 atoms): 11 s (350 k-points) and 30 s (704 k-points) on 16 vCPUs.", "r²SCAN single point (12 atoms, 350 k-points): 48 s on 16 vCPUs (Intel Xeon).", "Together these used 24 vCPU-minutes."]}}